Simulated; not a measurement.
{"formula": "Ba2Ni3CuSi2", "space_group": "P3m1", "property": "orbital make-up of the electronic states", "method": {"name": "r²SCAN, with Löwdin's projections of the states", "program": "our DFT code", "known_error": "In our tests on 61 crystals, our DFT code and VASP agreed within 0.05 eV on a centre and 1 point on a share nine times in ten, but another choice of orbitals often changes a share by 10 to 60% of itself, and typically moves a centre by 0.1 eV, or by 0.3 for an early metal's d and 0.7 for a metal's p."}, "notes": ["Our DFT code projects the states on free atoms' orbitals, made orthogonal by Löwdin's method, and our own script averages over energy, so counts and shares are approximate.", "A shell's centre is the mean energy of the middle 80% of its filled states, over all its element's atoms, and its marks are the means around their 10% and 90% points. Its count includes its share of the bonds, so a formally empty shell has one too.", "Energies are from the Fermi level, and states are counted down to −12 eV, or −17 for Ba 5p and Si 3p. A shell may have gaps between its marks, so its centre is a mean and needn't be a level. Weight in a distant band can pull a mark far out, and the centre too.", "Densities of states are of both spins, and are converged to about 5%, except beside narrow peaks and in dips. Those at the Fermi level are averaged over about 0.1 eV, so beside a steep edge they take in its tail.", "The rest of the states lies in shells that aren't named, such as most elements' outer s, or in no orbital, as between the atoms. Most metals' empty p shells aren't projected on, so their neighbours' counts and shares take in part of that weight.", "The empty d shell of Ba is projected on for the shares, and not for the counts.", "The d shell of Ba is wide enough to take in part of the neighbours' states, so its weight at the Fermi level can be too high.", "These states are calculated without spin–orbit coupling, which would split Ba 5p."], "structure": {"cell": {"a": 4.066, "c": 11.214}, "sites": [["Ba", "1a", 0, 0, 0], ["Ba", "1b", "1/3", "2/3", 0.4925], ["Ni", "1a", 0, 0, 0.274], ["Ni", "1a", 0, 0, 0.7189], ["Ni", "1b", "1/3", "2/3", 0.2139], ["Cu", "1b", "1/3", "2/3", 0.7763], ["Si", "1c", "2/3", "1/3", 0.2446], ["Si", "1c", "2/3", "1/3", 0.7368]], "relaxed_in": "r²SCAN", "starting_structure": "a calculated one from the Open Quantum Materials Database"}, "values": {"filled_shells": {"Ba 5p": {"electrons_per_atom": 6.0, "centre_eV": -13.94, "lower_mark_eV": -14.4, "upper_mark_eV": -13.5}, "Ni 3d": {"electrons_per_atom": 9.0, "centre_eV": -1.87, "lower_mark_eV": -3.5, "upper_mark_eV": -0.8}, "Cu 3d": {"electrons_per_atom": 9.7, "centre_eV": -3.54, "lower_mark_eV": -4.5, "upper_mark_eV": -2.2}, "Si 3p": {"electrons_per_atom": 3.6, "centre_eV": -3.23, "lower_mark_eV": -5.6, "upper_mark_eV": -0.6}}, "states_at_the_fermi_level_per_eV_per_atom": 0.61, "mean_states_per_eV_per_atom_in_ranges_from_the_fermi_level": {"−1.5 to 0 eV": 1.04, "−0.3 to 0 eV": 0.66, "0 to 0.3 eV": 0.58, "0 to 1.5 eV": 0.59}, "shares_at_the_fermi_level_percent": {"Ni 3d": 41, "Ba 5d": 23, "Si 3p": 19, "Cu 3d": 3, "the rest": 14}, "states_at_the_fermi_level_per_eV_per_atom_of_its_element": {"Ba 5d": 0.56, "Ni 3d": 0.66, "Cu 3d": 0.12, "Si 3p": 0.47}}, "ground_state": {"method": "r²SCAN", "program": "our DFT code", "energy_above_hull_meV_per_atom": 34, "magnetic_order": "none"}, "notes_on_the_results": {"notes": ["Within 1.5 eV of the Fermi level the density of states, per eV and atom and averaged over about 0.1 eV, is highest (2.32) at the lower end of that range. Within 1.5 eV of the Fermi level it is lowest (0.50) at +0.45 eV."]}, "run_times": {"this_property": ["Our DFT code, r²SCAN single point with density of states, 2 runs (8 atoms, 400 k-points, 2,166-point k-mesh for the density of states): 34 to 35 s each on 16 vCPUs (AMD EPYC).", "Of these, the runs added for the analysis of the shells (methods run: r²SCAN) used 9.1 vCPU-minutes.", "Of these, the runs added for the analysis of the Fermi level (methods run: r²SCAN) used 9.3 vCPU-minutes.", "A calculation may also rest on runs that weren't added for it."]}}